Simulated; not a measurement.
{"formula": "Cd(SeH)Br", "space_group": "C2/m", "property": "refractive index and optical absorption", "method": {"name": "r²SCAN+rVV10 by independent particles, moved to HSE06's gap, without excitons, local fields, phonons or spin–orbit coupling", "program": "dft", "known_error": "In our tests on 54 crystals with direct gaps over 1.2 eV, it missed the refractive index measured below the gap by 3% on average, while Abbe numbers were about a quarter too high, and absorption near the edge was often only half the measured."}, "notes": ["Local fields would lower the index and the absorption most for light polarised perpendicular to its chains.", "The onsets share the error of HSE06's gap. In our tests on 150 semiconductors to which it gave 1 to 4 eV, HSE06 missed the measured gap by 0.3 eV on average, and was up to about 1 eV too narrow in ionic ones.", "The remaining notes are on the crystal's structure and ground state.", "The gap in r²SCAN+rVV10 is typically 20 to 30% too narrow, by our tests."], "caution": "The crystal's structure or ground state is in some doubt; see the notes after the results.", "values": {"refractive_index_at_long_wavelengths": 1.99, "electronic_permittivity": 3.97, "refractive_index_at_589_nm": 2.07, "refractive_index_at_589_nm_by_polarisation": {"at 6° from a": 1.98, "nearly perpendicular to the ab plane": 2.1, "along b": 2.13}, "birefringence_at_long_wavelengths": 0.096, "birefringence_at_589_nm": 0.146, "abbe_number": 16, "onset_of_direct_absorption_at_1_per_μm_eV": 3.38, "onset_above_band_gap_eV": 0.27, "onset_of_direct_absorption_at_10_per_μm_eV": 4.07, "direct_absorption_at_589_nm_per_μm": 0, "efficiency_of_an_ideal_solar_cell_0.5_μm_thick_by_direct_absorption_percent": 1.6}, "structure": {"cell": {"a": 11.95, "b": 4.208, "c": 10.206, "beta": 125.62}, "sites": [["Cd", "4i", 0.1803, 0, 0.1818], ["H", "4i", 0.3052, 0, 0.5982], ["Se", "4i", 0.2006, 0, 0.6314], ["Br", "4i", 0.0747, 0, 0.8742]], "relaxed_in": "r²SCAN+rVV10", "starting_structure": "a calculated one, made by putting other elements into a structure from the Materials Project or the Crystallography Open Database and relaxing it with the learned potential PET-OMat"}, "ground_state": {"method": "r²SCAN+rVV10", "program": "dft", "energy_above_hull_meV_per_atom": 40, "magnetic_order": "none"}, "notes_on_the_results": {"notes": ["Every transition is moved up by 0.61 eV, which makes the least direct gap 3.37 eV, as in HSE06. The band gap in HSE06 is 3.12 eV, and without phonons nothing is absorbed between the two.", "The transition across r²SCAN+rVV10's least direct gap, at Γ, is allowed: its Kane energy 2|p|²/m is 3.63 eV, as a mean over polarisations. Another strong transition lies only 0.11 eV higher, and isn't counted.", "Some polarisation reaches 1 per μm at 3.37 eV, and at 4.22 eV all of them do, a spread of 0.85 eV. The first polarisation lies along b and the last at 8° from a, 90° apart.", "Up to 10 eV, the mean ε₂, smoothed by 0.1 eV, has peaks of 5.9 at 7.2 eV and 4.9 at 8.3 eV.", "Sunlight (AM1.5G) offers 1.3 mA/cm² above the band gap of 3.12 eV, of which a film 500 nm thick on a mirror, with no reflection at its front, absorbs 0.6 by direct transitions. With only the radiative loss of a perfect absorber with that gap, a film's efficiency would be 1.6%.", "The remaining notes are on the crystal's structure and ground state.", "The crystal's relaxation moved far from the starting structure."]}, "run_times": {"this_property": ["HSE06 single point with band energies (8 atoms, 60 k-points, bands at 2 k-points): 19 s on 16 vCPUs (Intel Xeon).", "r²SCAN+rVV10 single point with independent-particle optics (8 atoms, 108 k-points, 83 bands, k·p interpolation between the k-points): 1.7 min on 4 vCPUs (Intel Xeon).", "r²SCAN+rVV10 single point with independent-particle optics (8 atoms, 108 k-points, 1 k-point for the optics, 17 empty bands): 22 s on 4 vCPUs (AMD EPYC).", "Together these used 13 vCPU-minutes."]}}